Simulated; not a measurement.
{"formula": "RuSi", "space_group": "Pm-3m", "property": "band gap", "method": {"name": "HSE06, without phonons or spin–orbit coupling", "program": "dft", "known_error": "In our tests HSE06 closed several narrow gaps, of up to 0.3 eV, and an optical one of 0.75 eV. A zero can also be false where the real crystal has a lower symmetry."}, "notes": ["The remaining notes are on the crystal's structure and ground state.", "A real form can lie above another if it is made at high pressure or temperature. DFT can also misrank two forms, as r²SCAN puts rutile above anatase, and hcp Co above bcc."], "structure": {"cell": {"a": 2.913}, "sites": [["Ru", "1a", 0, 0, 0], ["Si", "1b", 0.5, 0.5, 0.5]], "relaxed_in": "r²SCAN", "starting_structure": "a calculated one from the Materials Project"}, "values": {"band_gap_eV": 0.0}, "measured": ["Measured on RuSi (P213): band gap 0.31 eV (activated resistivity).", "Measured on RuSi (P213): band gap 0.26 eV (electrical transport)."], "ground_state": {"method": "r²SCAN", "program": "dft", "energy_above_hull_meV_per_atom": 10, "band_gap_eV": 0.0, "magnetic_order": "none"}, "notes_on_the_results": {"notes": ["The remaining notes are on the crystal's structure and ground state.", "The crystal lies 10 meV per atom above another structure of this formula, one from the Materials Project in space group P2_13."]}, "run_times": {"this_property": ["HSE06 single point with band energies (2 atoms, 9×9×9 k-mesh, bands at 5 k-points): 20 s on 16 vCPUs (Intel Xeon)."]}}